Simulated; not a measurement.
{"film": "hydrogenated amorphous silicon carbonitride (SiCN:H) with 21% H", "guest": "Li", "method": "Plane-wave PAW DFT in our DFT code, at Γ, in fixed periodic cells with one added atom of the guest. Many starts were proposed by a learned potential, and r²SCAN found every structure here, with a cutoff of 330 eV, coarse grids and a held total spin. Energies are single points at those structures, with a free spin and the program's search for lower electronic states, in r²SCAN, r²SCAN+rVV10 and PBEsol at 570 eV, and in HSE06 and DD-PBE0 at 510 eV. (The cutoffs are smooth, and the program's warnings quote their upper ends, 10% higher.) Another method may prefer another site, spin or path than r²SCAN's. DD-PBE0 is PBE0 with 1/ε∞ of exact exchange, here 0.23. A full shell with a wide gap was tested for a magnetic state only in r²SCAN. There is no spin–orbit coupling, and no thermal or zero-point term. A cell's highest filled and lowest empty Kohn–Sham levels are given where they lie at the guest, shifted for its images, which can put them outside the gap.", "cells": "The film is modelled by 5 periodic cells, with no surface, which were chosen from 12 for a low energy and a wide gap. Each was built from chosen groups, with no dangling bond, by Wooten, Winer and Weaire's bond switching on our own rough springs, at a chosen 2.35 g/cm³, so its chemistry is assumed, and a deposited film has more defects. The learned potential PET-MAD-S 1.6 then relaxed each, with or without a brief anneal, and kept whichever of 60 or more local disturbances lowered it, and r²SCAN+rVV10 relaxed it to zero stress. This record uses 2 of them. Once relaxed, the first has one twofold N.", "check_against_measurements": "We found no measured energy of solution or charge level to check these against. Ten ions' bonds in silica, two silicate glasses and As₂Se₃ were a mean of 3.7% from those in X-ray absorption, and mostly too long, which missed our mark of 3%. The measured ions have compensating charges nearby, which these lack, and six are in a glass of another composition.", "known_errors": "Cells scatter by a median 0.14 eV, and in 10 trials another seed's first search moved the stablest energy by a mean of 0.15 eV (each about 6% of a typical one), and at worst by 0.65 eV. In cells four times as large, 9 energies at charge +1 moved by a mean of 0.02 eV (about 1%), 16 at +2 by 0.10 eV (2%), and 10 at higher charges by 0.25 eV (5%), and at worst by 0.53 eV. About a tenth of charged sites have a potential that is centred away from the guest, and can be further off. VASP's r²SCAN, at the same structures, differed from 21 energies of solution by a mean of 0.04 eV (1.5%). A search twice as hard found a site over 0.1 eV lower for 16 of 81 charges, and ended that much higher for 3. Real films have rarer and deeper sites, and other defects, than a few small cells do, and their density may differ.", "film_alone": {"atoms_in_a_cell": {"Si": 46, "N": 32, "C": 26, "H": 28}, "density_g_per_cm3": 2.51, "r²SCAN_permittivity_at_Γ_as_a_median_of_three_cells": {"static": 7.48, "optical": 4.29}, "gap_at_Γ_eV": {"r²SCAN": 3.16, "r²SCAN+rVV10": 3.14, "PBEsol": 2.68, "HSE06": 3.91, "DD-PBE0": 4.5}, "flaws_summed_over_these_cells": {"N with 2 bonds": 1, "C with 5 bonds": 1, "Si with 5 bonds": 1, "N with 4 bonds": 1}}, "definitions": "An energy of solution is that of moving one atom from its own crystal (bcc Li, relaxed in each semilocal method on a dense mesh), or from the vacuum, to the lowest site found in a cell. Any electrons go to or from the middle of that method's gap. A real contact sets another Fermi level, and each eV higher adds the charge × 1 eV, so a negative energy needn't mean that the metal dissolves. A charge is the whole cell's, and needn't be the guest's oxidation state. Its images are corrected by Kumagai and Oba's scheme. Charges from 0 to +1 were tried. A learned potential relaxed over 100 starts in a cell, in its voids and its bonds, and at each charge r²SCAN relaxed the lowest few and some others. In cell 1 r²SCAN also started from low sites found there for Al, Ta and Mn. In cell 2 r²SCAN also started from low sites found there for Cd. The guest replaces no atom, so a slow reaction with the film could end lower. A charge has values only if r²SCAN leaves no loose electron, hole or spin in the film in at least half of the cells, though the film's own bonds may take up or give a pair of electrons. A level under 0 or over the gap lies in a band. Two of the film's atoms count as bonded up to 0.33 Å over their covalent radii's sum, unless both are Si, Ge, B or P and they share two or more N, O or C neighbours. A bond is listed as broken or made only if their distance also changes by over 0.5 Å, and a metal's contacts with metals, Si or Ge aren't listed.", "stablest_charge_at_mid-gap": {"r²SCAN": "+1", "r²SCAN+rVV10": "+1", "PBEsol": "+1", "HSE06": "+1", "DD-PBE0": "+1"}, "references'_moments_μB": {"the_free_atom": 1.0}, "mean_charge_levels_over_the_valence_edge_eV": {"r²SCAN": {"+1/0": 1.63}, "r²SCAN+rVV10": {"+1/0": 1.65}, "PBEsol": {"+1/0": 1.7}, "HSE06": {"+1/0": 2.24}, "DD-PBE0": {"+1/0": 2.54}}, "methods_agree_on": {"the_stablest_charge": true, "the_sign_from_its_crystal": true, "the_sign_from_the_free_atom": true}, "doubts": ["Some of these results are doubtful; see the notes after them."], "notes_on_the_results": {"doubts": ["At charge 0 in cell 1, the guest binds to or undoes a flaw of the cell's own (C with 5 bonds, N with 2 bonds), which may hold some of the charge, and may be rarer in a real film.", "At charge 0 in cell 1, the film ends 1.08 eV lower in r²SCAN once the guest is taken out again, and that gain isn't counted.", "At charge 0 in cell 2, in r²SCAN, r²SCAN+rVV10, PBEsol, HSE06 and DD-PBE0, much of the spin lies in the film, away from the guest.", "At charge 0 in cell 2, the guest binds to or undoes a flaw of the cell's own (N with 4 bonds), which may hold some of the charge, and may be rarer in a real film.", "At charge +1 in cell 1, the guest binds to or undoes a flaw of the cell's own (C with 5 bonds, N with 2 bonds), which may hold some of the charge, and may be rarer in a real film.", "At charge +1 in cell 1, the film ends 1.08 eV lower in r²SCAN once the guest is taken out again, and that gain isn't counted."]}, "run_times": ["the guest's starting places, by geometry alone, 2 runs: 13 to 14 s each on 4 vCPUs (AMD EPYC).", "relaxations with a learned potential, and not DFT, 8 runs (133 atoms): 7 to 33 s each on one shared H100.", "relaxations at each charge, in r²SCAN at the searches' cutoff, in our DFT code, 2 runs (133 atoms): 537 to 1,289 s each on 8 vCPUs (AMD EPYC, Intel Xeon).", "relaxations at each charge, in r²SCAN at the searches' cutoff, in our DFT code, 4 runs (133 atoms): 68 to 709 s each on 4 vCPUs (AMD EPYC 9755).", "relaxations of the film with the guest taken out, in r²SCAN at the searches' cutoff, in our DFT code, 6 runs (132 atoms): 75 to 476 s each on 4 vCPUs (AMD EPYC, Intel Xeon).", "single points in r²SCAN, with the search for lower states, in our DFT code, 5 runs (132 atoms): 70 to 126 s each on 8 vCPUs (AMD EPYC, AMD EPYC 9755, Intel Xeon).", "single points in r²SCAN, then r²SCAN+rVV10, then PBEsol, with the search for lower states, in our DFT code, 6 runs (132 to 133 atoms): 62 to 331 s each on 8 vCPUs (AMD EPYC, Intel Xeon).", "single points in HSE06, then DD-PBE0, with the search for lower states, in our DFT code, 2 runs (132 atoms): 12 s each on one H200.", "single points in HSE06, then DD-PBE0, with the search for lower states, in our DFT code, 3 runs (133 atoms): 15 to 32 s each on one H100.", "single points in HSE06, then DD-PBE0, with the search for lower states, in our DFT code (133 atoms): 339 s on 16 vCPUs (Intel Xeon).", "the free atom in r²SCAN, in our DFT code (1 atoms): 29 s on 8 vCPUs (AMD EPYC).", "the free atom in r²SCAN+rVV10, in our DFT code (1 atoms): 35 s on 8 vCPUs (AMD EPYC).", "the free atom in PBEsol, in our DFT code (1 atoms): 17 s on 8 vCPUs (AMD EPYC).", "the free atom in HSE06, in our DFT code (1 atoms): 22 s on 8 vCPUs (AMD EPYC).", "the free atom in DD-PBE0, in our DFT code (1 atoms): 72 s on 8 vCPUs (Intel Xeon).", "the guest's own crystal, relaxed in r²SCAN, in our DFT code (1 atoms): 8 s on 8 vCPUs (AMD EPYC).", "the guest's own crystal, relaxed in r²SCAN+rVV10, in our DFT code (1 atoms): 10 s on 8 vCPUs (AMD EPYC).", "the guest's own crystal, relaxed in PBEsol, in our DFT code (1 atoms): 7 s on 8 vCPUs (AMD EPYC)."]}